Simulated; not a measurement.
{"formula": "AgI", "space_group": "P6_3mc", "property": "phonon spectrum", "method": {"name": "harmonic phonons by finite displacements in r²SCAN+rVV10", "program": "The DFT code for the forces and phonopy 4.13 for the interpolation, with our own scripts for the force constants and sums", "known_error": "In our tests of r²SCAN on insulators without moments, the highest optical frequency at Γ, without any longitudinal shift, was typically 1.3% from the measured one (91 crystals) and the entropy at 298 K 1.2% (62), with nine in ten within about 6 and 4%, but one soft polar mode was 30% too low."}, "notes": ["The force constants are from frozen waves at 8 distinct wavevectors, on a superlattice that is at least 15 Å across.", "The LO–TO splitting is from Born charges and ε∞ found by perturbation theory with r²SCAN.", "The sums over the modes are given whether or not the crystal survives to each temperature, and leave out anharmonicity and thermal expansion.", "An instability between the calculated wavevectors could be missed, as could a weak one to a uniform strain.", "The Debye temperature is that of a Debye spectrum with the same mean frequency, and can lie far from the usual one, which rests on the sound waves.", "The dispersion's lines are in the reciprocal axes of the conventional cell, and run from Γ up to the wave that doubles the primitive cell. A point with * is interpolated, which is least sure for the lowest branches, and can make a real mode imaginary. At ζ = 0 the longitudinal modes have their shift for that direction.", "The values leave out spin–orbit coupling.", "The remaining notes are on the crystal's structure and ground state.", "A real form can lie above another if it is made at high pressure or temperature. DFT can also misrank two forms, as r²SCAN puts rutile above anatase, and hcp Co above bcc.", "r²SCAN+rVV10 puts Cu's and Ag's filled d levels too high, so such a compound's gap is typically 1 to 2 eV too narrow, and can close.", "With spin–orbit coupling a gap in r²SCAN+rVV10 is usually too narrow, so it needn't be nearer the real one than the gap without."], "structure": {"cell": {"a": 4.605, "c": 7.539}, "sites": [["Ag", "2b", "1/3", "2/3", 0], ["I", "2b", "1/3", "2/3", 0.3742]], "relaxed_in": "r²SCAN+rVV10", "starting_structure": "a measured one from the Crystallography Open Database"}, "values": {"has_imaginary_modes": false, "highest_frequency_cm-1": 127, "optical_frequencies_at_gamma_cm-1": [14, 14, 75, 104, 104, 105, 111, 111, 123], "frequencies_at_zone_boundary_cm-1": {"A": [13, 13, 13, 13, 55, 55, 108, 108, 108, 108, 121, 121], "M": [13, 17, 25, 27, 72, 88, 107, 112, 114, 119, 120, 126], "L": [17, 17, 17, 17, 81, 81, 114, 114, 116, 116, 120, 120]}, "dispersion_cm-1": {"(ζ, 0, 0)": {"ζ = 0": [0, 0, 0, 14, 14, 75, 104, 105, 111, 111, 120, 123], "ζ = 1/8*": [7, 8, 15, 23, 27, 76, 106, 106, 112, 112, 120, 123], "ζ = 1/4": [12, 16, 18, 29, 49, 81, 108, 109, 111, 116, 120, 125], "ζ = 3/8*": [13, 18, 22, 28, 65, 87, 108, 111, 112, 119, 119, 126], "ζ = 1/2": [13, 17, 25, 27, 72, 88, 107, 112, 114, 119, 120, 126]}, "(ζ, ζ, 0)": {"ζ = 0": [0, 0, 0, 14, 14, 75, 104, 105, 111, 111, 120, 123], "ζ = 1/6*": [17, 19, 23, 28, 53, 83, 108, 110, 112, 116, 120, 124], "ζ = 1/4": [23, 24, 25, 28, 70, 88, 105, 112, 116, 117, 124, 125], "ζ = 1/3*": [25, 26, 27, 27, 82, 82, 108, 108, 119, 120, 120, 127], "ζ = 1/2": [13, 17, 25, 27, 72, 88, 107, 112, 114, 119, 120, 126]}, "(0, 0, ζ)": {"ζ = 0": [0, 0, 0, 14, 14, 75, 104, 104, 111, 111, 121, 123], "ζ = 1/8*": [4, 4, 14, 14, 15, 73, 105, 105, 111, 111, 121, 123], "ζ = 1/4*": [8, 8, 14, 14, 30, 70, 105, 105, 110, 110, 121, 122], "ζ = 3/8*": [11, 11, 13, 13, 43, 63, 106, 106, 109, 109, 121, 122], "ζ = 1/2": [13, 13, 13, 13, 55, 55, 108, 108, 108, 108, 121, 121]}}, "density_of_states": {"bin_width_cm-1": 10, "percent_of_modes": [1, 15, 18, 0, 1, 1, 3, 6, 6, 0, 7, 32, 11]}, "mean_frequency_cm-1": 77, "mean_frequency_by_element_cm-1": {"Ag": 68, "I": 85}, "debye_temperature_of_the_mean_frequency_K": 147, "widest_gap_cm-1": 16, "branch_groups": [{"branches": 6, "range_cm-1": [0, 88], "kinetic_energy_percent": {"Ag": 64, "I": 36}}, {"branches": 6, "range_cm-1": [104, 127], "kinetic_energy_percent": {"I": 64, "Ag": 36}}], "zero_point_energy_meV_per_atom": 14.3, "vibrational_free_energy_meV_per_atom": {"50 K": 10, "100 K": -2, "200 K": -43, "298 K": -96, "600 K": -303, "1000 K": -637}, "vibrational_entropy_J_per_K_mol_atoms": {"50 K": 17.0, "100 K": 30.5, "200 K": 46.7, "298 K": 56.4, "600 K": 73.7, "1000 K": 86.4}, "isochoric_heat_capacity_J_per_K_mol_atoms": {"50 K": 16.3, "100 K": 22.0, "200 K": 24.1, "298 K": 24.6, "600 K": 24.9, "1000 K": 24.9}, "isochoric_specific_heat_at_298_K_J_per_g_K": 0.209, "mean_on_site_force_constant_N_per_m": {"Ag": 41, "I": 68}, "rms_displacement_along_one_axis_at_298_K_Å": {"Ag": 0.285, "I": 0.235}, "rms_displacement_along_one_axis_at_0_K_Å": {"Ag": 0.065, "I": 0.054}, "rms_displacement_by_axis_at_298_K_Å": {"Ag": {"c": 0.282, "perpendicular to c": 0.286}, "I": {"c": 0.232, "perpendicular to c": 0.236}}}, "measured": ["The measured heat capacity is 27.2 J/(K·mol of atoms), at 298 K (assessed by Robie and Hemingway, U.S. Geological Survey Bulletin 2131, 1995).", "The measured standard entropy is 57.74 J/(K·mol of atoms), at 298 K (assessed by Robie and Hemingway, U.S. Geological Survey Bulletin 2131, 1995).", "A measured heat capacity is at constant pressure, and so tends to lie above one at constant volume. It also includes any share of the spins and of the conduction electrons.", "A measured entropy includes any share of the spins and of the conduction electrons, and what expansion adds, which a value at a fixed volume leaves out.", "Measured: Debye temperature 116 K (β, single crystal).", "Measured: heat capacity 56.8 J/(mol K) (β, single crystal).", "Measured: heat capacity 13.01 cal/(mol K) (hexagonal, 298 K).", "Measured on AgI (P63mc): highest zone-centre phonon 112 cm⁻¹ (nanostructure, Raman scattering).", "Measured: standard entropy 115 J/(mol K), or 57.5 J/(K·mol of atoms) (hexagonal, 298 K).", "Measured: standard entropy 115.5 J/(mol K) (iodargyrite, 298 K).", "Measured: standard entropy 57.75 J/(K·mol of atoms) (iodargyrite, 298 K)."], "ground_state": {"method": "r²SCAN+rVV10", "program": "dft", "energy_above_hull_meV_per_atom": 22, "magnetic_order": "none"}, "notes_on_the_results": {"notes": ["The optical frequencies at Γ are without the shift of the longitudinal modes, which takes none above the highest.", "The zone's boundary is listed only where a wave doubles the cell. The softest mode there has 50% of its kinetic energy on Ag and 50% on I, and moves the atoms mostly perpendicular to c.", "The remaining notes are on the crystal's structure and ground state.", "The crystal lies 22 meV per atom above another structure of this formula, one from the Materials Project in space group P6_3mc too but with its atoms arranged differently."]}, "run_times": {"this_property": ["r²SCAN+rVV10 single point, 5 runs (4 atoms, 192 k-points): 10 to 19 s each on 4 vCPUs (AMD EPYC), summing to 84 s.", "r²SCAN+rVV10 single point, 24 runs: from 10 s (8 atoms, 96 k-points) to 27 s (16 atoms, 48 k-points) on 16 vCPUs (AMD EPYC), summing to 6.9 min.", "r²SCAN DFPT permittivity and Born charges with their ground state (4 atoms, 144 k-points, further k-points of its own for the field's response): 39 s on 4 vCPUs (AMD EPYC).", "phonopy, phonon spectrum and thermal properties from given force constants (4 atoms): 2 s on 4 vCPUs (AMD EPYC).", "phonopy, phonon density of states from given force constants (4 atoms): 2 s on 4 vCPUs (AMD EPYC).", "phonopy, phonon dispersion from given force constants (4 atoms): 1 s on 4 vCPUs (AMD EPYC).", "Together these used 2.0 vCPU-hours."]}}